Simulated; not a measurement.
{"material": "NiSi₂ on AlN(000-1)", "family": "contacts to nitride semiconductors", "design": {"semiconductor": "AlN", "face": "(000-1)", "contact": "NiSi2"}, "name": "NiSi₂ on AlN(000-1)", "semiconductor": "AlN", "semiconductor_face": "(000-1)", "contact": "NiSi2", "contact_structure": "fluorite type", "contact_space_group": "Fm-3m", "spin": "none, so any magnetic order is left out", "terminating_element": null, "segregated_element": null, "method": "Periodic cells of alternating semiconductor and contact, each with two interfaces and its own orientation of the contact, which takes the strain. The learned potential PET-MAD chose each cell's endings and arrangement. Our DFT code then relaxed all but the semiconductor's middle in r²SCAN (PAW, 480 eV). A barrier joins r²SCAN's Fermi level to the bulk's HSE06 band edges through the electrostatic potential in that middle, with spin–orbit coupling in the valence edge. It is the named face's, and the interface energy is the mean of that face's and the opposite one's. The interface energy is against the bulk semiconductor and the strained contact, whose strain energy is the learned potential's, at the chemical potentials given, and against the pure element for any added atoms. A relaxation has settled once its forces are under 0.12 eV/Å and the next step promises under 0.03 eV, or once they are under 0.35 eV/Å and two steps have gained under 0.03 eV.", "check_against_measurements": {"summary": "This method failed its comparison with measurements on such contacts. Against published electron barriers of 13 contacts on GaN and AlN, it was 1.16 eV off (root mean square), though studies of n-type and p-type layers differ by more than that among themselves. Within one study, the difference between two contacts was 1.00 eV off, which is worse than the 0.42 eV of predicting none. AlGaN₂, BN, most compounds and interface energies are unchecked. That comparison came before the search was made to favour stoichiometric faces, and a rerun of most of its cases was still worse than predicting none. The calculated gaps of GaN and AlN are 3.15 and 5.61 eV, against a measured 3.43 (Liu et al., MRS Proceedings) and 6.02 (Physical Review B 82, 075208, 2010). So these values are this method's, and aren't known to be a real contact's.", "properties": {}}, "notes": ["with one cell, the barrier is that of the arrangement found, and another search could give a different one", "on this polar face the barrier is rough, as the potential's slope in the semiconductor's middle is followed in a straight line to the face", "every interface is clean and at 0 K; the search lets the outer 3 to 4 Å of each crystal mix, which for a reactive metal can take up most or all of the contact, as that may be only 11 Å thick", "the search is short and can miss the lowest arrangement, and the barriers have no image lowering or band bending", "the k-mesh is shifted to leave out the zone's centre, so states at a band's very edge aren't sampled; a negative barrier means that the Fermi level lies in the band, and its size is rough", "VASP supplied the band edges' small steps from the k-mesh to the true extrema, and the spin–orbit shift", "the search could add or remove outer atoms, so the element that meets the contact needn't be the one that usually ends this face"], "caution": "Some of these results are doubtful; see the notes after them.", "electron_barrier_eV": 1.05, "hole_barrier_eV": 4.56, "hse06_band_gap_eV": 5.61, "interface_energy_J_per_m2": 1.78, "values_are": "means over the cells", "cells_without_a_result": 0, "barrier_standard_error_eV": 0.27, "barrier_standard_error_is": "from the 0.27 eV by which such a contact's cells usually scatter", "chemical_potentials_against_the_elements_eV": {"Al": -1.63, "N": -1.63, "Ni": -0.53, "Si": -0.26}, "cells": [{"contact_face": "(100)", "contact_strains_percent": [-0.1, -3.9], "area_angstrom2": 41.8, "formula": "Al40N45Ni16Si33", "electron_barrier_eV": 1.05, "hole_barrier_eV": 4.56, "interface_energy_J_per_m2": 1.78, "rough_electron_barrier_at_the_opposite_face_eV": 2.43, "k_mesh": [6, 4, 1], "largest_force_eV_per_angstrom": 0.098, "relaxation_settled": true, "thickest_mixed_layer_angstrom": 0.0, "contact_atoms": 49, "contact_atoms_over_3.6_angstrom_from_the_semiconductors": 30, "structure_from_the_learned_potential": {"lattice_angstrom": [[4.659, 2.69, 0.0], [-6.212, 5.38, 0.0], [-2.607, 1.463, 36.1]], "species": ["Si", "Si", "Si", "Si", "Si", "Si", "Ni", "Ni", "Ni", "Si", "Si", "Si", "Si", "N", "N", "N", "N", "N", "Al", "Al", "Al", "Al", "Al", "N", "N", "N", "N", "N", "Al", "Al", "Al", "Al", "Al", "N", "N", "N", "N", "N", "Al", "Al", "Al", "Al", "Al", "N", "N", "N", "N", "N", "Al", "Al", "Al", "Al", "Al", "N", "N", "N", "N", "N", "Al", "Al", "Al", "Al", "Al", "N", "N", "N", "N", "N", "Al", "Al", "Al", "Al", "Al", "N", "N", "N", "N", "N", "Al", "Al", "Al", "Al", "Al", "N", "N", "N", "N", "N", "Al", "Al", "Al", "Al", "Al", "N", "N", "N", "N", "N", "Si", "Si", "Si", "Si", "Si", "Ni", "Ni", "Ni", "Ni", "Si", "Si", "Si", "Si", "Si", "Si", "Ni", "Ni", "Ni", "Si", "Si", "Si", "Si", "Si", "Si", "Ni", "Ni", "Ni", "Si", "Si", "Si", "Si", "Si", "Si", "Ni", "Ni", "Ni"], "cartesian_positions_angstrom": [[-0.955, 2.913, -13.127], [0.347, 0.711, -13.074], [-2.237, 5.148, -12.971], [2.672, 2.079, -13.018], [1.377, 4.264, -13.001], [-4.658, 3.775, -12.849], [-0.44, 4.488, -11.665], [-1.412, 1.216, -11.788], [-4.072, 5.685, -11.765], [-2.29, 4.978, -10.499], [1.62, 4.588, -10.29], [-4.9, 4.34, -10.19], [0.083, 1.819, -10.23], [-4.92, 6.054, -9.686], [-1.506, 1.324, -9.675], [0.338, 3.51, -9.764], [-3.268, 3.631, -9.641], [-1.571, 6.187, -9.537], [3.12, 3.594, -7.777], [-4.663, 6.262, -7.755], [0.017, 3.598, -7.778], [-3.112, 3.588, -7.665], [-1.579, 6.27, -7.668], [1.57, 2.685, -7.225], [-1.534, 2.709, -7.194], [-0.011, 0.008, -7.168], [0.001, 5.364, -7.163], [-3.131, 5.375, -7.158], [-3.117, 5.382, -5.244], [-1.542, 2.69, -5.266], [0.002, 5.369, -5.248], [-0.004, 0.008, -5.258], [1.558, 2.69, -5.281], [1.548, 0.902, -4.688], [-3.102, 3.584, -4.694], [-1.554, 6.276, -4.694], [3.101, 3.589, -4.693], [0.007, 3.579, -4.689], [1.553, 0.897, -2.781], [-3.106, 3.586, -2.781], [-1.553, 6.276, -2.781], [3.106, 3.586, -2.781], [0.0, 3.586, -2.781], [-3.106, 5.38, -2.193], [-1.553, 2.69, -2.193], [0.0, 5.38, -2.193], [0.0, 0.0, -2.193], [1.553, 2.69, -2.193], [-3.106, 5.38, -0.294], [-1.553, 2.69, -0.294], [0.0, 5.38, -0.294], [0.0, 0.0, -0.294], [1.553, 2.69, -0.294], [1.553, 0.897, 0.294], [-3.106, 3.586, 0.294], [-1.553, 6.276, 0.294], [3.106, 3.586, 0.294], [0.0, 3.586, 0.294], [1.553, 0.897, 2.193], [-3.106, 3.586, 2.193], [-1.553, 6.276, 2.193], [3.106, 3.586, 2.193], [0.0, 3.586, 2.193], [-3.106, 5.38, 2.781], [-1.553, 2.69, 2.781], [0.0, 5.38, 2.781], [0.0, 0.0, 2.781], [1.553, 2.69, 2.781], [-3.103, 5.376, 4.664], [-1.554, 2.691, 4.661], [0.004, 5.379, 4.666], [-0.001, 0.001, 4.663], [1.552, 2.692, 4.665], [1.555, 0.895, 5.277], [-3.102, 3.584, 5.303], [-1.55, 6.273, 5.283], [3.104, 3.592, 5.288], [-0.007, 3.585, 5.294], [1.552, 0.896, 7.144], [-1.545, 6.273, 7.152], [3.1, 3.597, 7.161], [-0.012, 3.584, 7.167], [-3.098, 3.584, 7.182], [1.546, 2.69, 7.769], [-1.559, 8.067, 7.769], [-3.103, 5.391, 7.796], [0.009, 5.372, 7.811], [-1.554, 2.686, 7.868], [1.532, 2.684, 9.617], [-1.566, 8.057, 9.62], [-3.099, 5.43, 9.65], [0.029, 5.365, 9.673], [-1.547, 2.684, 9.762], [1.502, 0.914, 10.246], [-1.501, 6.268, 10.282], [3.086, 3.515, 10.312], [-3.108, 3.658, 10.328], [0.026, 3.577, 10.349], [-3.353, 4.055, 12.073], [-1.215, 6.523, 12.064], [1.275, 0.764, 12.059], [2.85, 3.175, 12.11], [0.373, 3.446, 12.154], [-3.041, 6.198, 13.317], [-0.447, 1.698, 13.432], [0.397, 5.309, 13.486], [-1.737, 3.9, 13.589], [1.362, 1.235, 14.814], [3.66, 2.604, 14.808], [-2.347, 2.07, 14.807], [-3.667, 4.395, 14.881], [-1.294, 5.826, 14.896], [0.128, 3.468, 14.896], [1.89, 3.012, 16.267], [-5.419, 4.876, 16.293], [-1.786, 3.936, 16.201], [-1.262, 5.726, 17.589], [-2.28, 2.148, 17.579], [1.335, 1.256, 17.624], [3.666, 2.6, 17.637], [-3.584, 4.384, 17.587], [0.039, 3.488, 17.573], [-0.479, 1.719, 18.963], [-3.068, 6.167, 18.958], [0.563, 5.278, 18.948], [-3.602, 4.387, 20.336], [0.069, 3.49, 20.358], [3.659, 2.591, 20.324], [1.328, 1.242, 20.329], [-1.247, 5.749, 20.322], [-2.284, 2.13, 20.331], [1.883, 3.007, 21.705], [-5.442, 4.859, 21.718], [-1.759, 3.95, 21.611]]}, "structure_relaxed_in_r2scan": {"lattice_angstrom": [[4.659, 2.69, 0.0], [-6.212, 5.38, 0.0], [-2.638, 1.501, 36.157]], "species": ["Si", "Si", "Si", "Si", "Si", "Si", "Ni", "Ni", "Ni", "Si", "Si", "Si", "Si", "N", "N", "N", "N", "N", "Al", "Al", "Al", "Al", "Al", "N", "N", "N", "N", "N", "Al", "Al", "Al", "Al", "Al", "N", "N", "N", "N", "N", "Al", "Al", "Al", "Al", "Al", "N", "N", "N", "N", "N", "Al", "Al", "Al", "Al", "Al", "N", "N", "N", "N", "N", "Al", "Al", "Al", "Al", "Al", "N", "N", "N", "N", "N", "Al", "Al", "Al", "Al", "Al", "N", "N", "N", "N", "N", "Al", "Al", "Al", "Al", "Al", "N", "N", "N", "N", "N", "Al", "Al", "Al", "Al", "Al", "N", "N", "N", "N", "N", "Si", "Si", "Si", "Si", "Si", "Ni", "Ni", "Ni", "Ni", "Si", "Si", "Si", "Si", "Si", "Si", "Ni", "Ni", "Ni", "Si", "Si", "Si", "Si", "Si", "Si", "Ni", "Ni", "Ni", "Si", "Si", "Si", "Si", "Si", "Si", "Ni", "Ni", "Ni"], "cartesian_positions_angstrom": [[-0.941, 2.877, -13.142], [0.351, 0.672, -13.132], [-2.226, 5.133, -13.038], [2.671, 2.042, -13.109], [1.362, 4.233, -13.029], [-4.646, 3.761, -12.914], [-0.46, 4.515, -11.726], [-1.422, 1.157, -11.846], [-4.06, 5.659, -11.831], [-2.304, 4.985, -10.56], [1.644, 4.576, -10.33], [-4.904, 4.342, -10.258], [0.067, 1.826, -10.273], [-4.959, 6.046, -9.67], [-1.504, 1.342, -9.631], [0.368, 3.505, -9.745], [-3.268, 3.629, -9.661], [-1.578, 6.186, -9.558], [3.119, 3.598, -7.796], [-4.672, 6.261, -7.798], [0.026, 3.598, -7.825], [-3.11, 3.59, -7.722], [-1.583, 6.272, -7.712], [1.569, 2.682, -7.201], [-1.535, 2.721, -7.178], [-0.014, 0.003, -7.149], [0.002, 5.369, -7.162], [-3.134, 5.374, -7.156], [-3.118, 5.381, -5.264], [-1.543, 2.698, -5.281], [0.002, 5.37, -5.27], [-0.005, 0.007, -5.268], [1.557, 2.689, -5.294], [1.549, 0.902, -4.67], [-3.105, 3.586, -4.675], [-1.555, 6.274, -4.677], [3.101, 3.593, -4.676], [0.008, 3.582, -4.672], [1.553, 0.897, -2.781], [-3.106, 3.586, -2.781], [-1.553, 6.276, -2.781], [3.106, 3.586, -2.781], [0.0, 3.586, -2.781], [-3.106, 5.38, -2.193], [-1.553, 2.69, -2.193], [0.0, 5.38, -2.193], [0.0, 0.0, -2.193], [1.553, 2.69, -2.193], [-3.106, 5.38, -0.294], [-1.553, 2.69, -0.294], [0.0, 5.38, -0.294], [0.0, 0.0, -0.294], [1.553, 2.69, -0.294], [1.553, 0.897, 0.294], [-3.106, 3.586, 0.294], [-1.553, 6.276, 0.294], [3.106, 3.586, 0.294], [0.0, 3.586, 0.294], [1.553, 0.897, 2.193], [-3.106, 3.586, 2.193], [-1.553, 6.276, 2.193], [3.106, 3.586, 2.193], [0.0, 3.586, 2.193], [-3.106, 5.38, 2.781], [-1.553, 2.69, 2.781], [0.0, 5.38, 2.781], [0.0, 0.0, 2.781], [1.553, 2.69, 2.781], [-3.101, 5.377, 4.678], [-1.552, 2.691, 4.674], [0.006, 5.379, 4.68], [0.002, 0.001, 4.678], [1.554, 2.692, 4.68], [1.558, 0.896, 5.266], [-3.1, 3.585, 5.286], [-1.547, 6.274, 5.27], [3.108, 3.593, 5.273], [-0.004, 3.585, 5.277], [1.558, 0.897, 7.158], [-1.539, 6.272, 7.163], [3.106, 3.598, 7.171], [-0.008, 3.582, 7.175], [-3.091, 3.584, 7.191], [1.552, 2.693, 7.738], [-1.552, 8.066, 7.736], [-3.097, 5.391, 7.763], [0.015, 5.372, 7.774], [-1.548, 2.687, 7.827], [1.542, 2.694, 9.621], [-1.555, 8.062, 9.621], [-3.094, 5.428, 9.656], [0.031, 5.36, 9.674], [-1.543, 2.678, 9.771], [1.517, 0.922, 10.183], [-1.5, 6.266, 10.221], [3.1, 3.524, 10.257], [-3.104, 3.646, 10.268], [0.025, 3.579, 10.29], [-3.397, 4.067, 12.04], [-1.217, 6.586, 12.03], [1.263, 0.786, 12.034], [2.908, 3.095, 12.107], [0.402, 3.436, 12.13], [-3.05, 6.203, 13.256], [-0.431, 1.704, 13.399], [0.344, 5.305, 13.406], [-1.795, 3.909, 13.569], [1.349, 1.22, 14.78], [3.652, 2.594, 14.775], [-2.364, 2.069, 14.766], [-3.702, 4.391, 14.847], [-1.316, 5.826, 14.862], [0.102, 3.468, 14.851], [1.879, 3.016, 16.221], [-5.434, 4.863, 16.282], [-1.815, 3.931, 16.182], [-1.298, 5.716, 17.576], [-2.296, 2.147, 17.561], [1.314, 1.261, 17.605], [3.646, 2.607, 17.624], [-3.598, 4.392, 17.582], [0.016, 3.483, 17.55], [-0.491, 1.724, 18.963], [-3.097, 6.18, 18.96], [0.535, 5.28, 18.946], [-3.632, 4.4, 20.336], [0.041, 3.495, 20.353], [3.652, 2.597, 20.334], [1.306, 1.244, 20.349], [-1.277, 5.759, 20.323], [-2.304, 2.134, 20.32], [1.868, 3.013, 21.702], [-5.457, 4.855, 21.754], [-1.797, 3.964, 21.617]]}}], "notes_on_the_results": {"known_limit": "This design's search didn't favour stoichiometric faces.", "notes": ["in cell 1 the two interfaces together hold much more N than the semiconductor's formula gives, as the search could add and remove atoms; a real contact with less N to draw on could have another barrier", "the chemical potentials given are in the middle of the range that the two crystals allow; the search could add or remove atoms at those, as if from a reservoir, and the interface energy includes what that gained; had the two crystals been their only source, with pure elements left over, the same cells would give about 3.4 J/m², or less if those elements reacted in turn"]}, "run_times": ["structure search with the learned potential PET-MAD, 2 runs (112 to 134 atoms): 480 to 976 s each on 16 vCPUs (AMD EPYC).", "r²SCAN relaxation in our DFT code (134 atoms): 210 s on 16 vCPUs (AMD EPYC).", "r²SCAN single point in our DFT code (134 atoms): 595 s on 16 vCPUs (Intel Xeon)."]}